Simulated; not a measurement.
{"formula": "Sr(NH2)2", "space_group": "I4_1/amd", "property": "dielectric response", "method": {"name": "r²SCAN perturbation theory, at 0 K", "program": "dft"}, "notes": ["Harmonic stretches of bonds to H lie several per cent above the real ones.", "Any group that turns in the real crystal, and would add to the static permittivity, is held here in one orientation.", "The indices and the reflectance, at normal incidence, hold well below the gap and above the vibrations, and the polarisability is by Clausius and Mossotti's relation. A single permittivity is a mean over directions, and the single index and the reflectance follow from the mean electronic permittivity. The principal indices are listed lowest first, and the birefringence is their spread.", "Tensors have x along a and y in the plane of a and b, and a Born tensor is that of the atom at its site's listed position, with a row for each direction of the field.", "The listed frequencies are harmonic, at Γ and transverse, with each degenerate set given once, and a negative one is imaginary. Stability away from Γ wasn't calculated.", "The remaining notes are on the crystal's structure and ground state.", "The gap in r²SCAN is typically 20 to 30% too narrow, by our tests."], "caution": "Some of these results are doubtful; see the notes after them.", "values": {"static_permittivity": 7.41, "electronic_permittivity": 2.67, "ionic_permittivity": 4.75, "refractive_index": 1.63, "principal_refractive_indices": [1.629, 1.629, 1.643], "birefringence": 0.014, "reflectance_below_the_gap": 0.058, "electronic_polarisability_Å3_per_formula_unit": 7.03, "static_permittivity_tensor": [[8.58, 0, 0], [0, 8.58, 0], [0, 0, 5.09]], "electronic_permittivity_tensor": [[2.65, 0, 0], [0, 2.65, 0], [0, 0, 2.7]], "born_charges_e": [{"site": "Sr", "mean": 2.18, "tensor": [[2.09, 0, 0], [0, 2.09, 0], [0, 0, 2.36]]}, {"site": "N", "mean": -1.26, "tensor": [[-0.79, 0, 0], [0, -1.91, 0], [0, 0, -1.09]]}, {"site": "H", "mean": 0.08, "tensor": [[0.3, 0, 0], [0, 0, -0.17], [0, -0.16, -0.05]]}], "infrared_active_frequencies_cm-1": [71, 225, 244, 257, 583, 1492, 3376, 3460], "permittivity_that_each_adds": [0.51, 3.05, 0.79, 0.21, 0.18, 0.01, 0.0, 0.0], "other_optical_frequencies_cm-1": [-47, 111, 155, 252, 263, 274, 274, 282, 457, 491, 496, 591, 710, 1489, 1502, 1562, 3377, 3378, 3380, 3466], "highest_polar_longitudinal_frequency_cm-1": 3461}, "measured": ["Measured: highest zone-centre phonon 3269 cm⁻¹ (IR spectroscopy)."], "structure": {"origin_choice": 2, "cell": {"a": 5.454, "c": 11.074}, "sites": [["Sr", "4a", 0, 0.75, 0.125], ["N", "8e", 0, 0.25, 0.1113], ["H", "16h", 0, 0.1028, 0.5815]], "relaxed_in": "r²SCAN", "starting_structure": "a measured one, of the deuterated compound, from the Crystallography Open Database"}, "ground_state": {"method": "r²SCAN", "program": "dft", "energy_above_hull_meV_per_atom": 0, "magnetic_order": "none"}, "notes_on_the_results": {"notes": ["Of the 4.75 that the ions add to the mean permittivity, 3.05 comes from the vibration at 225 cm⁻¹ (kinetic energy 48% N, 41% H and 11% Sr), 0.79 from that at 244 cm⁻¹ (64% N and 27% Sr) and 0.51 from that at 71 cm⁻¹ (52% H and 39% N).", "The lowest optical vibration's kinetic energy is 47% N and 45% H, and the highest one's 92% H.", "The lowest frequency is too near zero to tell whether the crystal would distort, since for such a vibration a real one under 60 cm⁻¹ can't be told from an imaginary one.", "The structure's symmetry forbids piezoelectricity."], "on_the_method": {"known_error": "In our tests against measurements, in r²SCAN, electronic permittivities of main-group and closed-shell compounds were typically 4% too high (65 crystals), and static ones under 20 were 4% off (85, mostly measured at room temperature), but no tested crystal was molecular or hydrogen-bonded."}}, "run_times": {"this_property": ["r²SCAN DFPT Γ-point phonons, permittivity and Born charges with their ground state (14 atoms, 5×5×5 k-mesh, further k-points of its own for the field's response): 16 s on 16 vCPUs (AMD EPYC)."]}}